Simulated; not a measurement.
{"formula": "ZrO2", "space_group": "P4_2/nmc", "property": "a dopant's or impurity's charge states, levels and formation energy", "of": {"defect": "In on Zr's site"}, "series": ["Guests on Zr's site in ZrO2 (P4_2/nmc)", "In on Zr's site in different crystals"], "results": {"r²SCAN": {"method": {"name": "r²SCAN supercell at one k-point, searched from several starting structures in PBEsol, corrected for its size, and set against HSE06's band edges, with the energies of the states that are stable or nearly so from a larger supercell of 144 atoms", "program": "VASP 6.6.1 for the supercells and the alignment of the band edges, and our DFT code for the host's permittivities, gap in HSE06 and competing phases, with our own scripts for the search, the relaxations and the size correction", "known_error": "As it's run here, 23 levels of single acceptors were 0.20 eV from measured ones on average, or 48% of their mean depth, and mostly too deep. It gave no value for 1 more, which may be the harder ones. The tests of the method as it's run here weren't blind: the calculation, and our rules for which values count, were refined after results on those cases had been seen, though nothing was fitted to them. With earlier builds and no larger supercell, a blind test missed our pass mark on 15 acceptors, whose depths were 0.20 eV from measured ones on average (75% of the mean depth), and mostly too large. Formation energies were checked only for 8 interstitial 3d metals in Si, and were 0.43 eV (16%) from measured ones on average, and mostly too low.", "formation_energies": "They are VASP's, all lowered by 0.08 eV, which is our DFT code's difference from it on single points at a charge of −1, each with its own elements. That is because VASP's PAW files here are lighter."}, "values": {"host_band_gap_in_HSE06_eV": 5.71, "stable_charges": [1, -1], "further_charges_may_be_stable": true, "transition_levels": [{"charges": "+1/-1", "above_valence_band_eV": 1.4, "below_conduction_band_eV": 4.31}], "formation_energy_with_fermi_level_at_valence_band_top_eV": {"+1": 0.3, "-1": 3.09}, "formation_energy_with_fermi_level_in_mid_gap_eV": 0.24, "growth_for_these_energies": {"favours_the_defect": "most", "chemical_potentials_from_elements_at_0_K_eV": {"In": -2.98, "Zr": -8.96}, "in_equilibrium_with": ["O₂ gas at 1000 K and 1 bar", "solid In₂O₃ from the Materials Project"]}}, "bader_charges": {"method": "Bader's partition of r²SCAN's density in our DFT code, on VASP's structures and spins, in units of e. They are usually much smaller than formal charges.", "by_the_cell's_charge": {"+1": {"guest": 2.04, "atom_that_it_replaces": 2.7, "nearest_neighbours": [{"element": "O", "count": 7, "mean_charge": -1.25, "in_the_perfect_crystal": -1.35}]}, "−1": {"guest": 2.03, "atom_that_it_replaces": 2.7, "nearest_neighbours": [{"element": "O", "count": 8, "mean_charge": -1.34, "in_the_perfect_crystal": -1.35}]}, "−3": {"guest": 1.05, "atom_that_it_replaces": 2.7, "nearest_neighbours": [{"element": "O", "count": 8, "mean_charge": -1.36, "in_the_perfect_crystal": -1.35}]}}}, "second_code": {"method": "Our DFT code repeated the stable states in r²SCAN as single points on VASP's structures and spins, with its own PAW files and its own energies of the elements. It then searched each for a lower electronic state, with the spin free and the atoms held. The structures, the band edges, any change in a larger supercell and any hydrogen-like estimate are taken from the first calculation, so those aren't checked.", "levels_above_valence_band": {"(+1/−1)": {"VASP_eV": 1.4, "dft_eV": 1.42, "difference_as_percent_of_the_gap": 0.4}}, "formation_energy_from_the_elements_in_mid_gap": {"VASP_eV": 6.3, "dft_eV": 6.22, "difference_as_percent": -1.3}, "search_by_charge": {"+1": "It found no state more than 0.05 eV lower.", "−1": "It found no state more than 0.05 eV lower.", "−3": "It found no state more than 0.05 eV lower."}}}, "HSE06": {"method": {"name": "HSE06 supercell at one k-point, with the atoms relaxed from where r²SCAN left them after a search in PBEsol, and corrected for its size, with r²SCAN's changes of energy in a larger supercell of 144 atoms", "program": "Our DFT code, after the semilocal runs in VASP 6.6.1, with our own scripts for the search, the relaxations and the size correction", "known_error": "As it's run here, 22 levels of single acceptors were 0.12 eV from measured ones on average, or 29% of their mean depth. It gave no value for 2 more, which may be the harder ones. The tests of the method as it's run here weren't blind: the calculation, and our rules for which values count, were refined after results on those cases had been seen, though nothing was fitted to them."}, "values": {"host_band_gap_eV": 5.71, "stable_charges": null, "transition_levels": [{"charges": "+1/-1", "above_valence_band_eV": 1.54, "below_conduction_band_eV": 4.17}, {"charges": "-1/-3", "above_valence_band_eV": null, "below_conduction_band_eV": null}]}}, "DD-RSH-CAM": {"method": {"name": "DD-RSH-CAM supercell at one k-point, with the atoms relaxed from where r²SCAN left them after a search in PBEsol, and corrected for its size, with r²SCAN's changes of energy in a larger supercell of 144 atoms", "program": "Our DFT code, after the semilocal runs in VASP 6.6.1, with our own scripts for the search, the relaxations and the size correction", "known_error": "As it's run here, 20 levels of single acceptors were 0.53 eV from measured ones on average, or 122% of their mean depth, and mostly too deep. We count that as a miss. It gave no value for 4 more, which may be the harder ones. The tests of the method as it's run here weren't blind: the calculation, and our rules for which values count, were refined after results on those cases had been seen, though nothing was fitted to them."}, "values": {"host_band_gap_eV": 6.64, "stable_charges": null, "transition_levels": [{"charges": "+1/-1", "above_valence_band_eV": 2.17, "below_conduction_band_eV": 4.47}, {"charges": "-1/-3", "above_valence_band_eV": null, "below_conduction_band_eV": null}]}}}, "formation_energy_from_the_elements_in_mid_gap": {"about": "The guest comes from its element at 0 K, and any atom that it replaces returns to its own, so no compound limits their chemical potentials. The Fermi level is in the middle of HSE06's gap, and each method has its own lowest charge there. The elements have r²SCAN's structures and magnetic orders in each method, but for weak moments and moves worth under 0.05 eV, and any change that r²SCAN found in a larger supercell is added in each. Unless it's noted otherwise, the r²SCAN and rev-vdW-DF2 values are VASP's, shifted by our DFT code's difference from it on single points in r²SCAN. The HSE06 value comes from the same code and supercells as its levels, with no dispersion forces. The rev-vdW-DF2 value comes from single points in VASP on r²SCAN's structures and spins, at each charge within 0.5 eV of the lowest in r²SCAN. HSE06's and rev-vdW-DF2's formation energies haven't been checked against measurements. HSE06's value rests on elemental Zr, and a hybrid is poorly suited to a metal with partly filled d bands.", "r²SCAN": {"program": "VASP, shifted towards our DFT code", "charge": -1, "energy_eV": 6.22}, "HSE06": {"program": "our DFT code", "charge": -1, "energy_eV": 6.43, "by_charge_with_fermi_level_at_valence_band_top_eV": {"+1": 6.21, "−1": 9.28}}, "rev-vdW-DF2": {"program": "VASP, shifted towards our DFT code", "charge": -1, "energy_eV": 6.14}, "agreement": {"on_the_sign": "they agree", "spread_eV": 0.29, "spread_as_percent_of_the_mean_size": 5}}, "explaining_quantities": {"about": "These are for the first supercell, and the charges that came out stable, except those whose energy is only an estimate. Each functional relaxes from the last one's structure, and stops once it's predicted to gain under 8 meV more (16 in r²SCAN, after its first step), so distances may be a few hundredths of an Å off its own minimum, or still the last one's. One k-point can split bonds that should be equal, by as much as 6% for a soft centre in a narrow gap, and so a splitting of that size doesn't show a real distortion. A guest's move off its site may be false too. Orbitals are Kohn–Sham ones at the supercell's one k-point, which misses the band edges, and count from that functional's own valence-band top with no correction for the cell's charge, so they aren't transition levels. The nearest atoms needn't all be bonded.", "host_band_edges_on_r²SCAN's_structure_with_the_mean_potentials_aligned": {"r²SCAN": {"valence_band_top_eV": 0.0, "conduction_band_bottom_eV": 4.59}, "HSE06": {"valence_band_top_eV": -0.72, "conduction_band_bottom_eV": 4.99}}, "host_static_permittivity_in_r²SCAN_principal_values": [18.0, 76.2, 76.2], "r²SCAN": {"moments_and_shares": "within VASP's atomic spheres", "nearest_atoms_of_the_replaced_atom_Å": {"O": [2.39, 2.39, 2.39, 2.39]}, "by_charge": {"+1": {"nearest_atoms_Å": {"O": [2.09, 2.1, 2.11, 2.15, 2.38, 2.45, 2.53, 2.58]}, "guest_off_its_site_Å": 0.12, "largest_move_of_a_host_atom_Å": 1.18, "the_cell's_moment_μB": 0, "highest_filled_orbital": {"eV": 0.0, "percent_on_the_guest": 0}, "lowest_empty_orbital": {"eV": 4.08, "percent_on_the_guest": 4}}, "-1": {"nearest_atoms_Å": {"O": [2.11, 2.11, 2.11, 2.11, 2.48, 2.48, 2.49, 2.5]}, "guest_off_its_site_Å": 0.01, "largest_move_of_a_host_atom_Å": 0.11, "the_cell's_moment_μB": 0, "highest_filled_orbital": {"eV": -0.06, "percent_on_the_guest": 0}, "lowest_empty_orbital": {"eV": 4.75, "percent_on_the_guest": 0}}, "-3": {"is_settled": false, "no_atom_moved_in_this_functional": true, "nearest_atoms_Å": {"O": [2.4, 2.4, 2.41, 2.41, 2.54, 2.54, 2.55, 2.56]}, "guest_off_its_site_Å": 0.0, "largest_move_of_a_host_atom_Å": 0.34, "the_cell's_moment_μB": 0, "highest_filled_orbital": {"eV": 3.95, "percent_on_the_guest": 48}, "lowest_empty_orbital": {"eV": 4.74, "percent_on_the_guest": 0}}}}, "HSE06": {"moments_and_shares": "Hirshfeld's and Voronoi's, in our DFT code", "nearest_atoms_of_the_replaced_atom_Å": {"O": [2.07, 2.07, 2.07, 2.07, 2.4, 2.4, 2.4, 2.4]}, "by_charge": {"+1": {"is_settled": false, "nearest_atoms_Å": {"O": [2.09, 2.09, 2.16, 2.4, 2.49, 2.58, 2.63]}, "guest_off_its_site_Å": 0.13, "largest_move_of_a_host_atom_Å": 1.21, "the_cell's_moment_μB": 0, "highest_filled_orbital": {"eV": -0.03, "percent_on_the_guest": 0}, "lowest_empty_orbital": {"eV": 5.76, "percent_on_the_guest": 5}}, "-1": {"is_settled": false, "nearest_atoms_Å": {"O": [2.11, 2.11, 2.11, 2.11, 2.51, 2.51, 2.52, 2.52]}, "guest_off_its_site_Å": 0.01, "largest_move_of_a_host_atom_Å": 0.13, "the_cell's_moment_μB": 0, "highest_filled_orbital": {"eV": -0.09, "percent_on_the_guest": 0}, "lowest_empty_orbital": {"eV": 5.89, "percent_on_the_guest": 0}}, "-3": {"is_settled": false, "nearest_atoms_Å": {"O": [2.45, 2.45, 2.46, 2.46, 2.59, 2.59, 2.59, 2.6]}, "guest_off_its_site_Å": 0.0, "largest_move_of_a_host_atom_Å": 0.4, "the_cell's_moment_μB": 0, "highest_filled_orbital": {"eV": 4.06, "percent_on_the_guest": 43}, "lowest_empty_orbital": {"eV": 5.83, "percent_on_the_guest": 0}}}}, "DD-RSH-CAM": {"moments_and_shares": "Hirshfeld's and Voronoi's, in our DFT code", "nearest_atoms_of_the_replaced_atom_Å": {"O": [2.06, 2.06, 2.06, 2.06, 2.41, 2.41, 2.41, 2.41]}, "by_charge": {"+1": {"is_settled": false, "nearest_atoms_Å": {"O": [2.09, 2.09, 2.16, 2.39, 2.5, 2.58, 2.64]}, "guest_off_its_site_Å": 0.13, "largest_move_of_a_host_atom_Å": 1.21, "the_cell's_moment_μB": 0, "highest_filled_orbital": {"eV": -0.04, "percent_on_the_guest": 0}, "lowest_empty_orbital": {"eV": 6.73, "percent_on_the_guest": 7}}, "-1": {"is_settled": false, "nearest_atoms_Å": {"O": [2.11, 2.11, 2.11, 2.11, 2.52, 2.51, 2.52, 2.53]}, "guest_off_its_site_Å": 0.01, "largest_move_of_a_host_atom_Å": 0.13, "the_cell's_moment_μB": 0, "highest_filled_orbital": {"eV": -0.1, "percent_on_the_guest": 0}, "lowest_empty_orbital": {"eV": 6.83, "percent_on_the_guest": 0}}, "-3": {"is_settled": false, "nearest_atoms_Å": {"O": [2.48, 2.48, 2.48, 2.49, 2.61, 2.61, 2.61, 2.61]}, "guest_off_its_site_Å": 0.0, "largest_move_of_a_host_atom_Å": 0.43, "the_cell's_moment_μB": 0, "highest_filled_orbital": {"eV": 4.22, "percent_on_the_guest": 45}, "lowest_empty_orbital": {"eV": 6.68, "percent_on_the_guest": 0}}}}}, "structure": {"host": {"relaxed_in": "r²SCAN", "relaxed_by": "our DFT code", "origin_choice": 2, "cell": {"a": 3.601, "c": 5.227}, "sites": [["Zr", "2a", 0.75, 0.25, 0.75], ["O", "4d", 0.25, 0.25, 0.0532]], "starting_structure": "a calculated one from the Materials Project"}, "defect_in_r²SCAN": {"supercell_vectors_Å": [[3.601, 7.202, -5.227], [3.601, 7.202, 5.227], [7.202, -3.601, -5.227]], "the_16_nearest_atoms_from_the_guest_by_charge_Å": {"+1": [["O", -0.1, 1.82, 1.03], ["O", 1.74, 0.06, -1.18], ["O", -0.13, -1.81, 1.07], ["O", -1.88, 0.03, -1.04], ["O", 1.85, -0.06, 1.49], ["O", -0.09, -1.85, -1.6], ["O", -2.0, 0.06, 1.55], ["O", -0.06, 2.01, -1.61], ["O", -1.88, 0.05, -2.52], ["Zr", 1.71, 1.72, 2.52], ["Zr", 3.53, 0.0, -0.05], ["Zr", 1.68, -1.64, -2.64], ["Zr", -0.12, -3.54, -0.05], ["Zr", 1.73, -1.83, 2.58], ["Zr", -0.05, 3.62, -0.04], ["Zr", -1.89, -1.76, 2.56]], "-1": [["O", 0.0, -1.81, 1.08], ["O", -1.81, 0.0, -1.09], ["O", 1.81, 0.01, -1.09], ["O", 0.0, 1.82, 1.08], ["O", 1.89, 0.0, 1.6], ["O", -1.89, 0.0, 1.6], ["O", 0.0, -1.9, -1.61], ["O", 0.0, 1.91, -1.61], ["Zr", 3.57, 0.0, -0.01], ["Zr", -3.57, 0.01, 0.0], ["Zr", -0.01, -3.57, -0.01], ["Zr", 0.01, 3.58, -0.01], ["Zr", 1.78, 1.8, 2.61], ["Zr", -1.79, -1.8, 2.61], ["Zr", -1.8, 1.8, 2.61], ["Zr", 1.8, -1.8, 2.61]], "-3, not settled": [["O", 0.01, -2.05, 1.26], ["O", -2.05, -0.01, -1.25], ["O", -0.03, 2.05, 1.26], ["O", 2.06, 0.03, -1.25], ["O", 0.0, -1.96, -1.62], ["O", 1.95, 0.0, 1.63], ["O", 0.0, 1.96, -1.62], ["O", -1.98, 0.0, 1.63], ["Zr", 0.04, 3.58, -0.06], ["Zr", 3.59, -0.04, 0.08], ["Zr", -0.04, -3.59, -0.06], ["Zr", -3.59, 0.03, 0.07], ["Zr", 1.8, -1.71, -2.64], ["Zr", -1.8, 1.71, -2.64], ["Zr", 1.71, 1.8, 2.65], ["Zr", -1.71, -1.8, 2.65]]}}}, "notes": {"on all the methods": ["Charges from +1 to −3 were calculated, in a supercell of 60 atoms whose images lie 9.6 Å apart. There, at one mean-value k-point, away from Γ, VASP relaxed 66 defect structures with PBEsol, and then, with r²SCAN, the best at each charge that the defect held. A relaxation stops, often at its first step in the second functional, once it is predicted to gain under 4 meV more in the first or 8 meV in the second (16 after its first step), and that gain is counted. One that runs out of steps may have up to 50 meV left. The size correction (after Kumagai and Oba) uses a static permittivity of 18 to 76 by axis. Of the structures in PBEsol, 32 began from random distortions, at charges of +1, −1, −2 and −3, and eleven of these came to no usable end. Where PBEsol left other forms near the best there, the lowest few were relaxed in r²SCAN too. Next, one in PBEsol began from the best structure of a nearby charge. Last, at +1, nine in PBEsol began with two of the host's O atoms joined, which led to a lower state at a charge of +1. That stage, with its finds carried to nearby charges, lowered the first supercell's own state by 0.18 eV at +1. Since the first supercell's size can decide between close structures, one more of them, at a charge of −3, was relaxed in r²SCAN in a larger one too. No clearly lower state came of that.", "This In has no valence electron left to give once the defect's charge is −1, so at +1 the further holes are on the host's atoms.", "Only the nearest neighbours are listed, so longer bonds may be left out.", "Every value leaves out spin–orbit coupling, which in r²SCAN hardly changes the host's gap.", "The host was relaxed with its symmetry kept. On a coarser k-mesh that both codes took, VASP's gap with the supercell's PAW files differs from our DFT code's in HSE06 by +0.002 eV (+0.0%), and in DD-RSH-CAM by +0.007 eV (+0.1%).", "DD-RSH-CAM's share of exact exchange comes from the electronic permittivity in r²SCAN, and wasn't made self-consistent. Fitted to the screening in the random-phase approximation on r²SCAN's bands, its inverse range is 1.49 Å⁻¹.", "The search can still miss a lower structure. In 91 settled defects of a random sample, twelve further random starting structures at each charge that they held lowered the least energy at some Fermi level by over 0.1 eV in 11, in r²SCAN's first supercell. The median of those falls was 0.4 eV (17% of the gap), and the largest 1.9 eV. Counting unstable charges too, 27 of 424 states fell by over 0.1 eV. This record's values include no such further random structures.", "At a charge of +1, the search's last stage replaced its earlier state, for a gain of under 0.5 eV. That earlier state could still be the lower in a larger supercell or a hybrid.", "To scale any error here, 0.1 eV is 1.8% of this crystal's gap in HSE06. The tests and other runs of ours that the methods' notes cite mostly used earlier builds of the programs."], "on r²SCAN": ["Aligned by the mean electrostatic potential, HSE06's valence-band top lies 0.72 eV below r²SCAN's, and its conduction-band bottom 0.40 eV above r²SCAN's, whose gap is 4.59 eV with the supercell's settings. Unless it is said below, a deep level stays put while those edges move, so its depth changes by that edge's shift.", "With r²SCAN, VASP also relaxed the states that are stable or nearly so in a larger supercell, of 144 atoms whose images lie 12.7 Å apart, and corrected them likewise. That changed their energies by −0.17 eV at +1, +0.01 eV at −1, +0.03 eV at −2 and +0.07 eV at −3. The results include those changes, while the structures are the first cell's. Any other charge takes the change of the nearest one that was repeated. Counting from the valence-band top, the first cell alone gave (+1/−1) at 1.31 eV; (−1/−3) at 5.49 eV. Not all of that is settled.", "The level (+1/−1) takes more than one electron at once (negative U), and there the charge 0 lies 0.75 eV higher with its hole self-trapped (and its self-interaction taken out).", "At a charge of −1, it has 8 O at 2.11 to 2.50 Å, where Zr had 8 O at 2.07 to 2.40 Å. At a charge of +1, it has 8 O at 2.09 to 2.58 Å, where Zr had 8 O at 2.07 to 2.40 Å, and one O atom has moved 1.2 Å towards the defect's site, and two O have formed a bond of 1.48 Å. At a charge of −3, it has 8 O at 2.40 to 2.56 Å, where Zr had 8 O at 2.07 to 2.40 Å.", "These further numbers aren't settled. The distortion that traps the hole costs 1.05 eV, so that its light would peak at 4.01 eV.", "At a charge of −3, but for the move of the conduction-band bottom to HSE06's, electrons are bound hardly more deeply than in the perfect crystal, if at all, and may lie on the host. So that charge isn't counted. Whether a charge more negative than −1 is stable isn't known, since that turns on an energy that this method can't give.", "These numbers aren't settled, and are only for information. With the Fermi level at the valence-band top, the formation energy came out at 8.72 eV at a charge of −2 and 14.13 eV at −3. Counted from the valence-band top, the runs put the level (−1/−3) at 5.52 eV.", "With the Fermi level at the valence-band top, the formation energy is 2.45 eV at a charge of 0. By these runs that charge is never stable.", "O₂ is taken as no richer than at 1000 K and 1 bar, and all else is at 0 K. With the Fermi level less than 2.62 eV below the conduction-band bottom its energy is below zero, so it would form until it had pushed the Fermi level back.", "HSE06 often makes so wide a gap too narrow, by a few tenths of an eV or, in the widest, by over 2 eV, so levels may lie further from one edge or both than is given, and one just inside the true gap may be missed. The edges' error also passes into the formation energies of charged states, and of those with a shallow or localised carrier.", "The chemical potentials rest on energies at 0 K in r²SCAN, by our DFT code, of the elements, the host and any competing phases, each relaxed within its symmetry and searched for lower magnetic states in small cells. Those phases were picked from lists of known and predicted crystals by earlier calculations and learned potentials' estimates, so one may have been missed. Unmeasured cells that seem to be only the host with a little of the guest weren't counted.", "Between the charges +1 and −1 this In's Bader charge changes by only 0.01 e, so the carriers that make that difference probably lie mostly on the host's atoms."], "on HSE06": ["Our DFT code then relaxed the perfect cell and five of the defect's structures in HSE06, on the same lattice. The perfect cell's atoms moved by up to 0.02 Å, which gained 0.02 eV, and the defect's structures were given the same moves beforehand. The valence-band top and the gap of 5.71 eV are HSE06's by our DFT code for the crystal's own cell, whose atoms were relaxed likewise, but on a k-mesh and with its symmetry kept. That hardly changed the gap.", "The study in r²SCAN has these doubts. At a charge of −3, but for the move of the conduction-band bottom to HSE06's, electrons are bound hardly more deeply than in the perfect crystal, if at all, and may lie on the host. So that charge isn't counted. Whether a charge more negative than −1 is stable isn't known, since that turns on an energy that this method can't give. The hybrid started only from its structures, so a level beside a charge of −3 isn't settled here either.", "At each structure's end our DFT code searched for a lower electronic state, with the net spin free. The atoms were held in that search, so it can miss a state that is lower only once they have moved. For the states that count it found none more than 0.03 eV lower.", "With r²SCAN, VASP also relaxed the states that are stable or nearly so in a larger supercell, of 144 atoms whose images lie 12.7 Å apart, and corrected them likewise. That changed their energies by −0.17 eV at +1, +0.01 eV at −1, +0.03 eV at −2 and +0.07 eV at −3. HSE06 wasn't run in that cell, and its energies at those charges are given the same changes. Any other charge takes the change of the nearest one that was repeated.", "As the Fermi level rises through the gap, the defect's charge seems to go from +1 to −1, then −3. (+1/−1) lies 1.54 eV above the valence-band top and 4.17 eV below the conduction-band bottom. It takes more than one electron at once (negative U), and there the charge 0 lies 0.93 eV higher. (−1/−3) isn't settled, and came out 5.44 eV above the valence-band top and 0.26 eV below the conduction-band bottom. It takes more than one electron at once (negative U), and there the charge −2 lies 0.27 eV higher.", "Counting from the valence-band top, the study from r²SCAN's energies, in the same gap, has (+1/−1) at 1.40 eV; (−1/−3) at 5.52 eV. Not all of that study's levels are settled.", "At a charge of −1, it has 8 O at 2.11 to 2.52 Å, where Zr had 8 O at 2.07 to 2.41 Å. At a charge of −3, it has 8 O at 2.45 to 2.60 Å, where Zr had 8 O at 2.07 to 2.41 Å.", "The defect's own relaxation in HSE06 gained 0.06 eV at +1, 0.02 eV at 0, 0.01 eV at −1, 0.01 eV at −2 and 0.08 eV at −3.", "That near the conduction-band bottom, and at so high a charge, (−1/−3) may not lie in the gap at all, given the error of the correction for the cell's size.", "HSE06 often makes so wide a gap too narrow, by a few tenths of an eV or, in the widest, by over 2 eV, so levels may lie further from one edge or both than is given, and one just inside the true gap may be missed."], "on DD-RSH-CAM": ["Our DFT code then relaxed the perfect cell and five of the defect's structures in DD-RSH-CAM, on the same lattice. The perfect cell's atoms moved by up to 0.03 Å, which gained 0.08 eV, and the defect's structures were given the same moves beforehand. The valence-band top and the gap of 6.64 eV are DD-RSH-CAM's by our DFT code for the crystal's own cell, whose atoms were relaxed likewise, but on a k-mesh and with its symmetry kept. That widened the gap by 0.03 eV. DD-RSH-CAM's share of exact exchange falls from 100% at short range to 20% at long range, which is the inverse of the crystal's electronic permittivity, and is half way between at 0.3 Å. Where a band edge is made of d levels whose shell isn't full, DD-RSH-CAM's gap can be far too wide: by 1 to 3 eV in the monoxides from MnO to NiO (Liu et al., 2020, J. Phys.: Condens. Matter 32, 015502). In our tests it is 0.7 eV too wide in TiO₂, whose shell is empty, and in LiCoO₂, whose cobalt has no moment, it is 6.5 eV where HSE06 gives 4.2.", "The study in r²SCAN has these doubts. At a charge of −3, but for the move of the conduction-band bottom to HSE06's, electrons are bound hardly more deeply than in the perfect crystal, if at all, and may lie on the host. So that charge isn't counted. Whether a charge more negative than −1 is stable isn't known, since that turns on an energy that this method can't give. The hybrid started only from its structures, so a level beside a charge of −3 isn't settled here either.", "At each structure's end our DFT code searched for a lower electronic state, with the net spin free. The atoms were held in that search, so it can miss a state that is lower only once they have moved. For the states that count it found none more than 0.03 eV lower.", "With r²SCAN, VASP also relaxed the states that are stable or nearly so in a larger supercell, of 144 atoms whose images lie 12.7 Å apart, and corrected them likewise. That changed their energies by −0.17 eV at +1, +0.01 eV at −1, +0.03 eV at −2 and +0.07 eV at −3. DD-RSH-CAM wasn't run in that cell, and its energies at those charges are given the same changes. Any other charge takes the change of the nearest one that was repeated.", "As the Fermi level rises through the gap, the defect's charge seems to go from +1 to −1, then −3. (+1/−1) lies 2.17 eV above the valence-band top and 4.47 eV below the conduction-band bottom. It takes more than one electron at once (negative U), and there the charge 0 lies 0.81 eV higher. (−1/−3) isn't settled, and came out 5.98 eV above the valence-band top and 0.66 eV below the conduction-band bottom. It takes more than one electron at once (negative U), and there the charge −2 lies 0.39 eV higher.", "Counting from the valence-band top, the study from r²SCAN's energies, in HSE06's gap of 5.7 eV, has (+1/−1) at 1.40 eV; (−1/−3) at 5.52 eV. That puts (+1/−1) 4.31 eV and (−1/−3) 0.19 eV below HSE06's conduction-band bottom. Not all of that study's levels are settled.", "At a charge of −1, it has 8 O at 2.11 to 2.53 Å, where Zr had 8 O at 2.06 to 2.42 Å. At a charge of −3, it has 8 O at 2.48 to 2.61 Å, where Zr had 8 O at 2.06 to 2.42 Å.", "The defect's own relaxation in DD-RSH-CAM gained 0.09 eV at +1, 0.08 eV at 0, 0.02 eV at −1, 0.03 eV at −2 and 0.16 eV at −3."]}, "run_times": ["HSE06 single point, with a search for lower states, in our DFT code (60 atoms): 186 s on 8 vCPUs (AMD EPYC).", "HSE06 relaxation, with a search for lower states, in our DFT code, 2 runs (60 atoms): 112 to 423 s each on 8 vCPUs (AMD EPYC, Intel Xeon).", "HSE06 band edges of the host in our DFT code (6 atoms): 7 s on 16 vCPUs (AMD EPYC).", "HSE06 relaxation of the host's own cell in our DFT code (6 atoms): 18 s on 8 vCPUs (AMD EPYC).", "HSE06 band edges of the host in our DFT code (6 atoms): 16 s on 8 vCPUs (AMD EPYC).", "HSE06 relaxation, with a search for lower states, in our DFT code, 4 runs (60 atoms): 15 to 18 s each on one H200.", "DD-RSH-CAM single point, with a search for lower states, in our DFT code (60 atoms): 276 s on 8 vCPUs (AMD EPYC).", "DD-RSH-CAM relaxation, with a search for lower states, in our DFT code, 3 runs (60 atoms): 160 to 1,417 s each on 8 vCPUs (AMD EPYC, Intel Xeon).", "DD-RSH-CAM band edges of the host in our DFT code (6 atoms): 8 s on 16 vCPUs (AMD EPYC).", "DD-RSH-CAM relaxation of the host's own cell in our DFT code (6 atoms): 31 s on 8 vCPUs (Intel Xeon).", "DD-RSH-CAM band edges of the host in our DFT code (6 atoms): 13 s on 8 vCPUs (AMD EPYC).", "DD-RSH-CAM relaxation, with a search for lower states, in our DFT code, 4 runs (60 atoms): 21 to 39 s each on one H200.", "HSE06 single point of a reference in our DFT code, 2 runs (1 to 2 atoms): 26 to 41 s each on 8 vCPUs (AMD EPYC).", "r²SCAN single point, with a search for lower states, in our DFT code, 4 runs (60 atoms): 27 to 44 s each on 8 vCPUs (AMD EPYC, Intel Xeon).", "r²SCAN single point of a reference in our DFT code, 2 runs (1 to 2 atoms): 4 to 8 s each on 8 vCPUs (AMD EPYC)."]}